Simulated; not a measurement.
{"formula": "Cs2TeI6", "space_group": "Fm-3m", "property": "point defect", "of": {"defect": "interstitial Te"}, "method": {"name": "r²SCAN+rVV10 supercell at one k-point, searched from several starting structures in PBEsol, corrected for its size, and set against HSE06's band edges", "program": "VASP 6.6.1, with our DFT code for the band edges and the permittivity, and pydefect 0.10.1 for the correction"}, "notes": ["Charges from +4 to 0 were calculated, in a supercell of 54 atoms whose images lie 14.3 Å apart. There, at one mean-value k-point, away from Γ, VASP relaxed 19 defect structures with PBEsol, and then, with r²SCAN+rVV10, the best at each charge that the defect held. A relaxation stops, often at its first step in the second functional, once it is predicted to gain under 4 meV more in the first or 8 meV in the second, and that gain is counted. One that runs out of steps may have up to 50 meV left. The size correction (after Kumagai and Oba) uses a static permittivity of 9.0.", "Only its likeliest places were calculated, so a lower one may have been missed. Only the nearest neighbours are listed, so longer bonds may be left out.", "The remaining notes are on the crystal's structure and ground state.", "The gap of a halide in r²SCAN+rVV10 is typically 25 to 35% too narrow, by our tests.", "With spin–orbit coupling a gap in r²SCAN+rVV10 is usually too narrow, so it needn't be nearer the real one than the gap without."], "caution": "Some of these results are doubtful; see the notes after them.", "values": {"stable_charges": null, "transition_levels": null, "formation_energy_with_fermi_level_at_valence_band_top_eV": null, "formation_energy_with_fermi_level_in_mid_gap_eV": null}, "structure": {"cell": {"a": 11.683}, "sites": [["Cs", "8c", 0.25, 0.25, 0.25], ["Te", "4a", 0, 0, 0], ["I", "24e", 0.252, 0, 0]], "relaxed_in": "r²SCAN+rVV10", "starting_structure": "a calculated one from the Materials Project"}, "ground_state": {"method": "r²SCAN+rVV10", "program": "our DFT code", "energy_above_hull_meV_per_atom": 0, "magnetic_order": "none"}, "notes_on_the_results": {"notes": ["The band edges are HSE06's, by our DFT code, 1.8 eV apart. Aligned by the mean electrostatic potential, HSE06's valence-band top lies 0.19 eV below r²SCAN+rVV10's, and its conduction-band bottom 0.13 eV above r²SCAN+rVV10's, whose gap is 1.46 eV with the supercell's settings. These values leave out spin–orbit coupling, which narrows the ground state's gap by 0.23 eV. Unless it is said below, a deep level stays put while those edges move, so its depth changes by that edge's shift.", "The defect's levels aren't settled, since at a charge of +4 the whole cell rearranged. Started from the same rearrangement, the perfect supercell gains nothing that matters in PBEsol, so the rearrangement is the defect's own, and reaches too far for this cell.", "The study goes on without counting those runs of the defect, so none of the numbers below is settled. That leaves no calculated state at a charge of +4, though one there may be stable. It may lie far lower, so any formation energy below may be far too high, and any charge beyond those that were calculated is a guess. As the Fermi level rises through the gap, the defect's charge goes from +2 to 0. (+2/0) lies 0.77 eV above the valence-band top and 1.01 eV below the conduction-band bottom. It takes more than one electron at once (negative U), and there the charge +1 lies 0.12 eV higher with its electron self-trapped (and its self-interaction taken out).", "At a charge of +2, it has 4 I at 2.98 Å, and 2 Cs atoms have moved 0.8 Å away from it. At a charge of 0, it has 2 I at 2.74 to 3.28 Å and 1 Te at 2.86 Å, and one I atom has moved 1.2 Å away from it.", "Formation energy, not settled: 1.20 eV with the Fermi level in mid-gap (−0.33 eV at the valence-band top and 1.20 eV at the conduction-band bottom), with a chemical potential, counted from the element at 0 K, of 0.00 eV for Te, in equilibrium with elemental Te and solid CsI from the Materials Project. By these energies the crystal can't form from I₂ at 1000 K and 1 bar (−1.06 eV for I), so the growth that needs the least of that gas is taken, whether or not it is the best. Where the energy is below zero, the defect would form until it had moved the Fermi level.", "At a charge of +1 the defect can capture a hole from the valence-band top, which frees 0.89 eV. Its luminescence isn't settled, since its levels aren't, so these numbers are only for information. The atoms then move, by 8.5 amu^½ Å in mass-weighted distance, and give 0.56 eV to phonons, so the emission peaks at 0.32 eV. Of that relaxation, 0.05 eV is the correction for the cell's size, mostly for the ions' polarisation beyond it. The motion and its forces are only those within the cell. By the forces that set off that motion, the phonons' mean energy is 9 meV, and so the Huang–Rhys factor is 62. That makes the band 0.17 eV wide at half its height in the cold, and 0.40 eV at 300 K. The two states' parabolas cross 0.05 eV up, which is the classical barrier to capture without light. Any error in HSE06's gap passes into these energies. This capture is at the level (+2/+1), 0.89 eV above the valence-band top and 0.89 eV below the conduction-band bottom. That isn't among the levels above, since the state at a charge of +1 misses being stable by 0.12 eV where it comes nearest. In that state the electron traps itself. 43% of its orbital is on one Te, with 36% in all on two I nearby. The Te's 4 bonds to I, of 2.98 Å, change by between −0.03 and +0.36 Å.", "At a charge of +4 at least one starting structure didn't settle, or rearranged the whole cell, and is left out. No run was made at a negative charge, since the search stops where PBEsol shows no level of the defect's own for more electrons, so such a state isn't ruled out.", "These further numbers aren't settled. A state at a charge of +4 isn't counted, since the whole cell rearranged. If it is counted, then by r²SCAN+rVV10's own states, at +4, +3, +2, +1 and 0, without the trapped one, (+4/+2) lies 0.70 eV above the valence-band top."], "on_the_method": {"known_error": "This sort of defect wasn't checked systematically, but donors' levels deeper than 0.1 eV were 0.4 eV from measured ones on average, and anion vacancies' 0.6 eV; formation energies were 0.5 eV off for Schottky and Frenkel pairs, nearly all in halides, and a like calculation of neutral oxygen vacancies was 0.8 eV off."}}, "run_times": {"this_property": ["Our DFT code, r²SCAN single point, 2 runs (9 atoms): 7 s (3×3×3 k-mesh) and 9 s (5×5×5 k-mesh) on 4 vCPUs (Intel Xeon).", "Our DFT code, r²SCAN single point with band energies, 3 runs (9 atoms, 3×3×3 k-mesh): from 9 s (bands at 15 k-points) to 11 s (bands at 22 k-points) on 4 vCPUs (Intel Xeon), summing to 30 s.", "Our DFT code, HSE06 single point (9 atoms, 4×4×4 k-mesh): 51 s on 16 vCPUs (Intel Xeon).", "Our DFT code, r²SCAN single point with band energies (9 atoms, 4×4×4 k-mesh, bands at 4 k-points): 11 s on 4 vCPUs (Intel Xeon).", "Our DFT code, r²SCAN DFPT Γ-point phonons, permittivity and Born charges with their ground state (9 atoms, 4×4×4 k-mesh, further k-points of its own for the field's response): 54 s on 16 vCPUs (Intel Xeon).", "pydefect, finite-size charge corrections, 23 runs: 2 to 4 s each on 4 vCPUs (AMD EPYC), summing to 61 s.", "Its runs, timed or not, include those on the perfect crystal, and any on an element, but not those behind its hull of competing phases."]}}